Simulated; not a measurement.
{"formula": "Rb3Hg2Cl7", "space_group": "I4/mmm", "property": "electric field gradients and quadrupole couplings", "method": {"name": "r²SCAN+rVV10", "program": "dft", "known_error": "These runs use's own PAW data, which differ from the ground state's."}, "notes": ["The gradients are for atoms at rest. Vzz is the tensor's principal value of largest size. A coupling is the size of eQVzz/h, for the isotope's tabulated quadrupole moment Q (Stone, IAEA, INDC(NDS)-0833, 2021). A site's number counts its element's sites in the structure's order.", "Spin–orbit coupling is left out, which can move the gradients at and beside Hg. In our tests it moved some heavy elements' by next to nothing, and Bi's in Bi₂Se₃ by over half.", "We haven't compared a gradient at Hg with measurement, so the known error doesn't cover it."], "caution": "The crystal's structure or ground state is in some doubt; see the notes after the results.", "values": {"sites": {"Rb1": {"Vzz_1e21_V_per_m2": 0.73, "asymmetry": 0.0, "isotope": "87Rb", "quadrupole_coupling_size_MHz": 2.36, "highest_NQR_line_MHz": 1.18}, "Rb2": {"Vzz_1e21_V_per_m2": -1.81, "asymmetry": 0.0, "isotope": "87Rb", "quadrupole_coupling_size_MHz": 5.84, "highest_NQR_line_MHz": 2.92}, "Hg": {"Vzz_1e21_V_per_m2": -6.7, "asymmetry": 0.0, "Vzz_axis": "along c (towards a neighbouring Cl)", "isotope": "201Hg", "quadrupole_coupling_size_MHz": 62.7, "highest_NQR_line_MHz": 31.3}, "Cl1": {"Vzz_1e21_V_per_m2": 16.2, "asymmetry": 0.0, "isotope": "35Cl", "quadrupole_coupling_size_MHz": 32.0, "highest_NQR_line_MHz": 16.0}, "Cl2": {"Vzz_1e21_V_per_m2": 11.5, "asymmetry": 0.0, "isotope": "35Cl", "quadrupole_coupling_size_MHz": 22.6, "highest_NQR_line_MHz": 11.3}, "Cl3": {"Vzz_1e21_V_per_m2": 14.2, "asymmetry": 0.08, "isotope": "35Cl", "quadrupole_coupling_size_MHz": 28.0, "highest_NQR_line_MHz": 14.0}}}, "structure": {"cell": {"a": 5.272, "c": 26.189}, "sites": [["Rb", "2a", 0, 0, 0], ["Rb", "4e", 0, 0, 0.1774], ["Hg", "4e", 0, 0, 0.3984], ["Cl", "2b", 0, 0, 0.5], ["Cl", "4e", 0, 0, 0.3003], ["Cl", "8g", 0, 0.5, 0.0947]], "relaxed_in": "r²SCAN+rVV10", "starting_structure": "a calculated one from the Alexandria database"}, "ground_state": {"method": "r²SCAN+rVV10", "program": "dft", "energy_above_hull_meV_per_atom": 28, "magnetic_order": "none"}, "notes_on_the_results": {"notes": ["The remaining notes are on the crystal's structure and ground state.", "At its size, the gap in r²SCAN+rVV10 is typically 20 to 40% too narrow, by our tests, and can be under half the real one."]}, "run_times": {"this_property": ["r²SCAN+rVV10 single point with electric field gradients (12 atoms, 100 k-points): 24 s on 4 vCPUs (Intel Xeon)."]}}